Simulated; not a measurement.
{"formula": "Ge(TeO3)2", "space_group": "P2_1/c", "property": "point defect", "of": {"defect": "Cr on Te's site"}, "method": {"name": "DD-RSH-CAM supercell at one k-point, with the atoms held where r²SCAN left them after a search in PBEsol, and corrected for its size", "program": "Our DFT code for the hybrid's energies, with VASP 6.6.1 for the search and the defect's orbitals, our DFT code for the band gap and the permittivities, and pydefect 0.10.1 for the correction", "known_error": "Only four levels of V to Ni in semiconductors were checked, which were 0.5 eV from measured ones on average and up to 1.2. Those checks against measurement, and any on this hybrid's levels in the notes, took its energies from VASP, and weren't repeated with our DFT code's, which are used here."}, "notes": ["Charges from +2 to −2 were calculated, in a supercell of 72 atoms whose images lie 10.5 Å apart. There, at one mean-value k-point, away from Γ, VASP relaxed 29 defect structures with PBEsol, and then, with r²SCAN, the best at each charge that the defect held. A relaxation stops, often at its first step in the second functional, once it is predicted to gain under 4 meV more in the first or 8 meV in the second, and that gain is counted. One that runs out of steps may have up to 50 meV left. The size correction (after Kumagai and Oba) uses a static permittivity of 7.6 to 9.2 by axis.", "The remaining notes are on the crystal's structure and ground state.", "The gap in r²SCAN is typically 20 to 30% too narrow, by our tests."], "caution": "Some of these results are doubtful; see the notes after them.", "structure": {"cell": {"a": 5.249, "b": 7.129, "c": 8.955, "beta": 124.51}, "sites": [["Ge", "2a", 0, 0, 0], ["Te", "4e", 0.3, 0.1565, 0.7804], ["O", "4e", 0.1867, 0.0877, 0.2383], ["O", "4e", 0.2742, 0.7076, 0.588], ["O", "4e", 0.2882, 0.1477, 0.9887]], "relaxed_in": "r²SCAN", "starting_structure": "a measured one from the Crystallography Open Database"}, "values": {"host_band_gap_eV": 6.82, "stable_charges": [2, 1, 0, -1, -2], "transition_levels": [{"charges": "+2/+1", "above_valence_band_eV": 0.17, "below_conduction_band_eV": 6.65}, {"charges": "+1/0", "above_valence_band_eV": 2.04, "below_conduction_band_eV": 4.78}, {"charges": "0/-1", "above_valence_band_eV": 2.5, "below_conduction_band_eV": 4.33}, {"charges": "-1/-2", "above_valence_band_eV": 5.13, "below_conduction_band_eV": 1.69}]}, "ground_state": {"method": "r²SCAN", "program": "our DFT code", "energy_above_hull_meV_per_atom": 0, "magnetic_order": "none"}, "notes_on_the_results": {"notes": ["VASP then ran DD-RSH-CAM on five of the defect's structures and on the perfect cell, with the atoms held. Those are the states that were stable in r²SCAN or might become so, with any other spin that lay lowest in PBEsol but that neither of the two could hold, and the hybrid hasn't tested any other charge. The valence-band top is the perfect cell's highest level, moved by r²SCAN's step from its k-point to the true top, and the gap of 6.8 eV is DD-RSH-CAM's by our DFT code. These values leave out spin–orbit coupling, which narrows the ground state's gap by 0.09 eV. DD-RSH-CAM's share of exact exchange falls from 100% at short range to 27% at long range, which is the inverse of the crystal's electronic permittivity, and is half way between at 0.4 Å. Our DFT code then ran each of VASP's DD-RSH-CAM supercells again, with its own PAW files, starting from VASP's spins, and sought no other spin. The hybrid's energies and forces, the potentials for its size corrections and the perfect cell's levels are all our DFT code's. VASP's runs give only the shapes and heights of the defect's orbitals, which decide whether a state counts, and the atoms' shares of the spin.", "As the Fermi level rises through the gap, the defect's charge goes from +2 to +1, then 0, then −1, then −2. (+2/+1) lies 0.17 eV above the valence-band top and 6.65 eV below the conduction-band bottom. (+1/0) lies 2.04 eV above the valence-band top and 4.78 eV below the conduction-band bottom. (0/−1) lies 2.50 eV above the valence-band top and 4.33 eV below the conduction-band bottom. (−1/−2) lies 5.13 eV above the valence-band top and 1.69 eV below the conduction-band bottom.", "Counting from the valence-band top, the study from r²SCAN's energies, in HSE06's gap of 5.4 eV, has (+2/+1) at 1.17 eV; (+1/0) at 2.29 eV; (0/−1) at 2.77 eV; (−1/−2) at 4.65 eV. That puts (+2/+1) 4.21 eV, (+1/0) 3.09 eV, (0/−1) 2.61 eV and (−1/−2) 0.73 eV below HSE06's conduction-band bottom. That study's figures are by VASP.", "At a charge of +2, it has 4 O at 1.58 to 1.81 Å, where Te had 3 O at 1.89 Å, and lies 2.1 Å off the site, and one O atom has moved 0.9 Å towards the defect's site. At a charge of +1, with one unpaired electron and 94% of the atoms' spin on one Cr and one O, it has 3 O at 1.55 to 1.78 Å, where Te had 3 O at 1.89 Å, and lies 1.1 Å off the site, and one O atom has moved 2.4 Å off its site. At a charge of 0, with two unpaired electrons and 83% of the atoms' spin on one Cr, it has 3 O at 1.65 to 1.73 Å, where Te had 3 O at 1.89 Å, and lies 1.1 Å off the site. At a charge of −1, with three unpaired electrons and 93% of the atoms' spin on one Cr, it has 3 O at 1.75 to 1.78 Å, where Te had 3 O at 1.89 Å, and lies 1.0 Å off the site. At a charge of −2, with four unpaired electrons and 97% of the atoms' spin on one Cr, it has 3 O at 1.88 to 1.91 Å, where Te had 3 O at 1.89 Å, and lies 1.2 Å off the site.", "At a charge of +2, DD-RSH-CAM leaves a force of 3.3 eV/Å, net of any in the perfect cell, on an atom, so that state might gain up to some tenths of an eV by relaxing.", "At a charge of −2 at least one starting structure didn't settle, or rearranged the whole cell, and is left out. Where Cr has a partly filled d or f shell, its levels are less sure, since its structures and spins come from semilocal functionals, and a hybrid too can misplace such a shell. That near the valence-band top, and at so high a charge, (+2/+1) may not lie in the gap at all, given the error of the correction for the cell's size.", "At a charge of +2 it has moved so far that it is really an interstitial beside a vacancy. Only the nearest neighbours are listed, so longer bonds may be left out.", "In the study in r²SCAN, the last electron at a charge of −2 is bound hardly more deeply, if at all, than one that traps itself in the perfect crystal, which gains 0.77 eV with its self-interaction avoided. So it may belong or pass to the host, and that charge may not be stable. In our tests on nine oxides of Zn, Cd or main-group metals, DD-RSH-CAM's gap was always wider than the measured one, by 0.7 eV on average. So this gap may be too wide, and levels may lie nearer one edge or both than is given."]}, "run_times": {"this_property": ["Our DFT code, r²SCAN DFPT permittivity and Born charges with their ground state (18 atoms, 36 k-points, further k-points of its own for the field's response): 12 s on 16 vCPUs (AMD EPYC).", "Our DFT code, RPA@r²SCAN dielectric matrix at one q-point with its ground state (18 atoms, 2 k-points, 1,152 empty bands, 150 eV screening cutoff): 29 s on 16 vCPUs (AMD EPYC).", "Our DFT code, DD-RSH-CAM single point (18 atoms, 24 k-points): 55 s on 16 vCPUs (AMD EPYC).", "Our DFT code, DD-RSH-CAM's screened stand-in single point with band energies (18 atoms, 24 k-points, bands at 4 k-points): 1.9 min on 16 vCPUs (AMD EPYC).", "Our DFT code, r²SCAN single point (18 atoms, 36 k-points): 9 s on 4 vCPUs (AMD EPYC).", "Our DFT code, HSE06 single point with band energies (18 atoms, 24 k-points, bands at 4 k-points): 73 s on 16 vCPUs (AMD EPYC).", "Our DFT code, r²SCAN single point with band energies (18 atoms, 64 k-points, bands at 4 k-points): 19 s on 4 vCPUs (AMD EPYC).", "Our DFT code, r²SCAN DFPT Γ-point phonons, permittivity and Born charges with their ground state (18 atoms, 36 k-points, further k-points of its own for the field's response): 38 s on 16 vCPUs (AMD EPYC).", "pydefect, finite-size charge corrections, 33 runs: 1 to 4 s each on 4 vCPUs, summing to 76 s.", "Our DFT code, DD-RSH-CAM single point of a supercell, 6 runs (72 atoms, 1 k-point): from 3.2 min to 33 min (spin-polarised) on 4 vCPUs (Intel Xeon), summing to 1.9 h.", "Its runs, timed or not, include those on the perfect crystal, and the semilocal search for the defect's structures."]}}